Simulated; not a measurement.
{"property": "capture of carriers at a defect's level", "host": "zinc-blende GaAs", "formula": "GaAs", "space_group": "F-43m", "defect": "Sn on a site of Ga next to a vacancy of As", "symbol": "Sn_Ga–v_As", "level": "(+2/+1)", "series": ["Capture at the levels of Sn_Ga–v_As in zinc-blende GaAs", "Capture at the (+2/+1) level of Sn_Ga in zinc-blende GaAs, alone and with a neighbouring defect", "Capture at the (+2/+1) level of v_As in zinc-blende GaAs, alone and with a neighbouring defect"], "method": "Every value is calculated by DFT, and not measured, in our plane-wave PAW DFT code. Each is under its method's name: the screened hybrid HSE06; DD-r²SCAN, which is r²SCAN with a share of 1/ε∞ = 0.086 of unscreened exact exchange; the middle-range hybrid HISS; or plain r²SCAN, whose gap is too narrow. The cell has 216 sites, on r²SCAN's lattice, with one mean-value k-point and smooth cutoffs centred on 300 eV (HSE06 and HISS) and 360 eV (DD-r²SCAN and r²SCAN). The defect's runs and the band edges take large frozen cores for As. Each charge's start came from a search of many sites, shapes and spins in r²SCAN and HSE06, on an earlier build. HSE06 relaxed those starts. To find two states that a downhill path joins, one charge's structure is then given the other charge and relaxed. Each method relaxed both states at those spins, and followed each along the line through the minima, with closed shells kept unpolarised. Lower electronic states were searched for at both minima's structures, and not at the other points. The points take a looser SCF tolerance than the default, which moved a test's energy by under 0.2 meV. Where the carrier leaves its orbital on the defect, the difference of the two curves is extended as a straight line. Levels have Kumagai and Oba's correction (Phys. Rev. B 89, 195205), and count from that method's own band edges. The ions beyond the cell are added, as a second vibration that a point charge displaces, to the relaxation energies, Huang–Rhys factors, light, barriers and cross-sections. Cross-sections follow Alkauskas, Yan and Van de Walle (Phys. Rev. B 90, 075202), on each method's anharmonic curves. All take HSE06's electron–phonon coupling with the bands within 26 meV of the edge, uncorrected for the cell's charge, and a point charge's Sommerfeld factor at HSE06's harmonic mean mass. That analysis is by our own code. There is no spin–orbit coupling, dispersion term, vibrational entropy or narrowing of the gap by vibrations.", "lab_check": {"result": "This kind missed most of the marks that were set before it was compared with measurements. Only its levels passed. The figures are HSE06's, mostly for Si, Ge and GaN, and no gate oxide or silicon nitride was checked.", "levels": "Passed in HSE06 and DD-r²SCAN, and missed in the other two. 55 of 57 were found, and missed by 0.13 eV on average (10% of the gap), and by up to 0.67. DD-r²SCAN's missed by 0.13, HISS's by 0.18 and r²SCAN's by 0.28. Differences within a host missed by 0.14 eV, which is 90% of their mean size, though those over 0.2 eV had the right sign in 93% of pairs. The only three in oxides (Ga₂O₃ and ZnO) were all about 0.4 eV too shallow (34 to 71% of their depth). HSE06's gaps of GaN and AlN are 8% too narrow, and the other hybrids' 5 to 16% too wide. Oxides' gaps may be further off.", "relaxation_energies": "Missed. 20 were too large by 0.17 eV on average (53% of the measured mean), as an offset and not a factor, and the other hybrids' were larger still. In GaN about 0.07 eV of that comes from how the measured ones are defined. Changes within a host were good to 28%, and those over 0.1 eV had the right sign in 96% of pairs. Ten phonon energies were 37% too low, largely as they leave out the ions beyond the cell.", "light": "Missed. All 16 energies were too low, by 0.45 eV on average (17%; DD-r²SCAN's missed by 12% and HISS's by 11%) and by up to 1.3 in ZnO, though changes over 0.2 eV within a host all had the right sign. Ten widths in GaN were within 11% on average, but their order was unreliable.", "cross_sections": "Missed badly. 30 of 44 got a value. The 16 that release under three times their relaxation energy were off by a median factor of 10, and by up to 10⁵. The other 14 were off by a median factor of about 6,000, and by up to 10¹⁰ or more, nearly all too low, as were all 7 at attractive centres.", "barriers": "Missed. The cross-sections' own had a value for only 11, which missed by 0.02 eV on average, or as much as their size. Of the 16 classical barriers on the curves, 8 were under 0.1 eV, and the rest were 0.12 to 2.3 eV. So a high barrier or a small cross-section here doesn't show that the real capture is slow."}, "known_error": "A random sample, of 69 levels of 25 defects, was repeated in HSE06 in a cell about twice as large, at one k-point. In gaps over 2 eV the levels moved by 0.3% of the gap on average, the relaxation energies by 1.5% of their mean and the barriers by 5% of theirs. In narrower gaps those were 1.3%, 7% and 27%, the last mostly in a few cases. Cross-sections typically moved under twofold, but at worst by over 10⁵ (in Ge). By the later, fuller set of those repeats, about one in nine distances between the minima, and one in seven Huang–Rhys factors, moved by 10% or more. Searching 26 crossings in all coordinates changed their barriers by about 20% of their mean, and lowered 5 by over 0.1 eV. In a small cell, VASP's HSE06 repeated 172 sums of the two relaxation energies to 0.3% of their mean in the wider gaps, and to 0.5% in the narrower. In one more it ended in another electronic state, and was 55% higher. A barrier that rests on an extended curve is rough. Searching 61 defects again, with three times the random moves, found a lower state at 7 of their 183 stable charges (4%).", "definitions": "Q is the mass-weighted distance along the straight line from the higher charge's minimum (x = 0) to the lower's (x = 1). A charge's relaxation energy is its energy at the other's structure above its own minimum. Its phonon energy is from the cell's curvature along Q about that minimum, and its Huang–Rhys factor counts the phonons in its relaxation. A barrier on the curves is the least classical energy at which the two states meet, with the carrier at its band's edge. Tunnelling or a crossing off the line can make a real activation energy far lower, and a repulsive centre's field adds to it. Marcus's is (released − λ)²/4λ, for the mean relaxation energy λ, where the two are within twofold. A capture is inverted if it releases more than the final charge's relaxation energy. Light's energies are vertical ones, between the level and that band's edge. They're given where they lie in the gap and both charges keep the carrier on the defect, and don't show that it glows. A width is at half height, for a Gaussian. It takes one vibration along the line for all those in the cell, and so is narrower than they would give wherever soft and stiff ones both take part. A cross-section is for direct capture by many phonons alone, into one final structure, and is the coefficient over √(3kT/m), with the density-of-states mass. It leaves out capture through excited or hydrogen-like states, other vibrations, Auger capture and light, so a real one can be far larger. The carrier is taken to be in its band, though many oxides trap holes by themselves. A host's atom between the sites, with an empty site beside it, has sometimes just swung aside by about 1 Å, with its bonds whole. A small v is a vacancy.", "notes_with_values_in_HSE06_unless_they_name_another_method": ["Some of these results are doubtful; see the notes after them."], "band_gap_eV": {"HSE06": 1.35, "DD-r²SCAN": 1.35, "HISS": 1.72, "r²SCAN": 0.96}, "level_above_valence_band_eV": {"HSE06": 0.72, "DD-r²SCAN": 0.67, "HISS": 0.96, "r²SCAN": 0.44}, "distance_between_the_minima_u½Å": {"HSE06": 5.31, "DD-r²SCAN": 5.22, "HISS": 4.95, "r²SCAN": 5.31}, "longest_move_of_an_atom_Å": {"HSE06": 0.57, "DD-r²SCAN": 0.57, "HISS": 0.54, "r²SCAN": 0.56}, "part_of_each_relaxation_energy_from_ions_beyond_the_cell_eV": 0.01, "states": [{"charge": 2, "net_spin_μB": 0, "structure_in_HSE06": "One Sn lies 0.61 Å from a 4-fold site of Ga, with 3 As at 2.68 to 2.69 Å. A 4-fold site of As is empty, 1.84 Å from the Sn.", "relaxation_energy_eV": {"HSE06": 0.35, "DD-r²SCAN": 0.35, "HISS": 0.4, "r²SCAN": 0.33}, "phonon_energy_meV": {"HSE06": 11, "DD-r²SCAN": 11, "HISS": 12, "r²SCAN": 11}, "Huang_Rhys_factor": {"HSE06": 31.0, "DD-r²SCAN": 30.0, "HISS": 31.0, "r²SCAN": 29.0}}, {"charge": 1, "net_spin_μB": 1, "structure_in_HSE06": "One Sn lies 0.69 Å from a 4-fold site of Ga, with 3 As at 2.71 to 2.73 Å and 1 Ga at 3.32 Å. A 4-fold site of As is empty, 1.77 Å from the Sn.", "relaxation_energy_eV": {"HSE06": 0.46, "DD-r²SCAN": 0.48, "HISS": 0.46, "r²SCAN": 0.46}, "phonon_energy_meV": {"HSE06": 13, "DD-r²SCAN": 13, "HISS": 13, "r²SCAN": 13}, "Huang_Rhys_factor": {"HSE06": 36.0, "DD-r²SCAN": 36.0, "HISS": 34.0, "r²SCAN": 35.0}}], "electron_capture": {"reaction": "Sn_Ga–v_As(+2) + e⁻ → Sn_Ga–v_As(+1)", "centre": "attractive", "energy_released_eV": {"HSE06": 0.63, "DD-r²SCAN": 0.68, "HISS": 0.76, "r²SCAN": 0.52}, "barrier_rests_on_an_extended_curve_in": "HSE06, DD-r²SCAN, HISS and r²SCAN", "barrier_on_the_curves_eV": {"HSE06": 0.01, "DD-r²SCAN": 0.02, "HISS": "0.0 to 0.1, by where the extension begins", "r²SCAN": 0.0}, "Marcus's_barrier_eV": {"HSE06": 0.03, "DD-r²SCAN": 0.04, "HISS": 0.06, "r²SCAN": 0.01}, "emitted_light_eV": {"HSE06": 0.17, "DD-r²SCAN": 0.2, "HISS": 0.3, "r²SCAN": 0.06}, "absorbed_light_that_frees_the_carrier_eV": {"HSE06": 0.98, "DD-r²SCAN": 1.03, "HISS": 1.16, "r²SCAN": 0.84}, "direct_multiphonon_cross_section_at_300_K_cm²": {"HSE06": 2.3e-14, "DD-r²SCAN": 1.9e-14, "r²SCAN": 2.9e-14}, "its_range_among_the_hybrids_in_decades": 0.1, "in_HSE06": {"coupling_eV_per_u½Å": 0.0081, "coupling_taken_at": "Sn_Ga–v_As(+1)", "Sommerfeld_factor_at_300_K": 5.9, "coefficient_at_300_K_cm³_per_s": 1.1e-06, "cross_section_cm²": {"150 K": 4e-14, "450 K": 1.5e-14}, "its_activation_energy_near_300_K_eV": -0.03}}, "hole_capture": {"reaction": "Sn_Ga–v_As(+1) + h⁺ → Sn_Ga–v_As(+2)", "centre": "repulsive", "energy_released_eV": {"HSE06": 0.72, "DD-r²SCAN": 0.67, "HISS": 0.96, "r²SCAN": 0.44}, "barrier_on_the_curves_eV": {"HSE06": 0.3, "DD-r²SCAN": 0.22, "HISS": 0.62, "r²SCAN": 0.02}, "Marcus's_barrier_eV": {"HSE06": 0.06, "DD-r²SCAN": 0.04, "HISS": 0.16, "r²SCAN": 0.0}, "emitted_light_eV": {"HSE06": 0.36, "DD-r²SCAN": 0.32, "HISS": 0.56, "r²SCAN": 0.12}, "its_width_at_0_K_eV": {"HSE06": 0.13, "DD-r²SCAN": 0.12, "HISS": 0.14}, "absorbed_light_that_frees_the_carrier_eV": {"HSE06": 1.18, "DD-r²SCAN": 1.15, "HISS": 1.42, "r²SCAN": 0.9}, "doubts_on_the_cross_section": "In r²SCAN the curves cross close to the minimum at which the coupling was taken, where a coupling that is linear in the move vanishes, so the cross-section may be off tenfold or more, mostly by being too small.", "direct_multiphonon_cross_section_at_300_K_cm²": {"HSE06": 5.4e-19, "DD-r²SCAN": 2.9e-18, "HISS": 3.2e-22, "r²SCAN": 2e-16}, "its_range_among_the_hybrids_in_decades": 4.0, "in_HSE06": {"coupling_eV_per_u½Å": 0.015, "coupling_taken_at": "Sn_Ga–v_As(+1)", "Sommerfeld_factor_at_300_K": 0.13, "coefficient_at_300_K_cm³_per_s": 8.3e-12, "cross_section_cm²": {"150 K": 7e-21, "450 K": 5.7e-18}, "its_activation_energy_near_300_K_eV": 0.16}}, "agreement_between_methods": {"the_level_lies": {"in the gap's upper half": "HSE06 and HISS", "in the gap's lower half": "DD-r²SCAN and r²SCAN"}, "the_lower_barrier_on_the_curves_is": {"the electron's": "HSE06 and DD-r²SCAN", "neither, within 0.05 eV or both too high": "r²SCAN"}, "the_electron's_capture_is": {"inverted": "HSE06, DD-r²SCAN, HISS and r²SCAN"}, "the_hole's_capture_is": {"inverted": "HSE06, DD-r²SCAN, HISS and r²SCAN"}, "range_of_λ_among_the_hybrids_as_percent_of_its_mean": 5}, "atoms_in_HSE06": {"orbital_that_takes_the_carrier": "By Löwdin's projections at x = 0.4 and one k-point, which can make like atoms differ, it has 42% on Ga3 (mostly p), 8% on Sn1 (mostly s) and 6% on As1 (mostly p), and 14% on the half of the atoms that is furthest from the defect.", "bonds_and_near_distances_that_change_most_Å_from_+2_to_+1": ["Ga3–Sn1 3.888 → 3.317", "Ga3–Ga1 4.657 → 4.184", "Ga3–Ga2 4.658 → 4.186", "Ga3–As4 2.407 → 2.497", "Ga3–As5 2.399 → 2.480", "Ga3–As6 2.399 → 2.480", "As1–Sn1 2.682 → 2.727", "As6–Ga5 2.490 → 2.456", "Ga4–As5 2.490 → 2.456"], "shortest_distances_between_a_vacancy's_neighbours_Å": ["Ga–Sn 3.89 → 3.32 (4.01 in the perfect crystal)", "Ga–Sn 3.82 → 3.74 (4.01 in the perfect crystal)", "Ga–Sn 3.82 → 3.74 (4.01 in the perfect crystal)", "Ga–Ga 4.66 → 4.18 (4.01 in the perfect crystal)", "Ga–Ga 4.66 → 4.19 (4.01 in the perfect crystal)", "Ga–Ga 4.61 → 4.58 (4.01 in the perfect crystal)"], "columns": "atom | place at x = 0, in Å from the defect's middle | move to x = 1, in Å | moments at x = 0 and 1, in μB | Bader charges likewise", "nearest_atoms": ["Sn1 | 0.53 0.54 -0.54 | -0.05 -0.04 0.04 | 0.00 0.10 | 0.51 0.53", "As1 | -0.53 2.28 -2.28 | 0.02 0.01 -0.01 | 0.00 0.08 | -0.80 -0.80", "As2 | 2.28 -0.54 -2.27 | -0.01 -0.01 0.04 | 0.00 0.00 | -0.79 -0.79", "As3 | 2.28 2.27 0.54 | -0.01 -0.04 0.01 | 0.00 0.00 | -0.79 -0.79", "Ga1 | -2.14 -2.14 -1.12 | 0.02 0.01 0.02 | 0.00 0.01 | 0.73 0.73", "Ga2 | -2.14 1.12 2.14 | 0.02 -0.02 -0.01 | 0.00 0.01 | 0.73 0.73", "Ga3 | 1.15 -2.18 2.18 | -0.30 0.34 -0.34 | 0.00 0.33 | 0.75 0.53", "As4 | -0.55 -3.38 3.38 | 0.06 0.05 -0.05 | 0.00 0.06 | -0.80 -0.79", "As5 | 2.34 -0.49 3.40 | -0.03 -0.06 -0.03 | 0.00 0.06 | -0.80 -0.80", "As6 | 2.34 -3.40 0.49 | -0.03 0.03 0.06 | 0.00 0.06 | -0.80 -0.80", "Ga4 | 3.75 -1.97 4.81 | -0.02 0.01 -0.02 | 0.00 0.02 | 0.81 0.81", "Ga5 | 3.75 -4.81 1.97 | -0.02 0.02 -0.01 | 0.00 0.02 | 0.81 0.81"]}, "curves_in_HSE06": {"columns": "x | Q in u½Å | the cell's energy in eV above its own minimum, of Sn_Ga–v_As(+2) | of Sn_Ga–v_As(+1). Brackets mark a point that the curve leaves out, as one charge's electrons are changing their state there or before it, and a dash one that wasn't obtained.", "points": ["-2.10 | -11.16 | 2.432 | –", "-1.58 | -8.37 | 1.343 | –", "-1.05 | -5.58 | 0.566 | –", "-0.53 | -2.79 | 0.130 | (0.641)", "0.00 | 0.00 | 0.000 | (0.446)", "0.20 | 1.06 | 0.016 | 0.313", "0.40 | 2.12 | 0.061 | 0.184", "0.60 | 3.18 | 0.132 | 0.084", "0.80 | 4.25 | 0.225 | 0.022", "1.00 | 5.31 | 0.339 | 0.000", "1.51 | 8.04 | 0.751 | 0.151", "2.01 | 10.67 | 1.388 | 0.639", "2.45 | 12.97 | 2.275 | 1.455", "2.84 | 15.08 | (3.534) | 2.675"]}, "host_crystal": {"primitive_cell_Å": ["2.8340 -2.8341 0.0000", "-2.8340 0.0000 -2.8340", "2.8340 2.8341 0.0000"], "supercell_matrix": [[3, 6, 3], [3, 0, 3], [3, 0, -3]], "nearest_image_Å": 17, "means_over_directions_in_r²SCAN": {"optical_permittivity": 11.67, "static_permittivity": 13.6, "mean_longitudinal_optical_phonon_meV": 36}, "masses_of_one_band_and_valley_in_HSE06": {"electron": {"density_of_states": 0.061, "harmonic_mean": 0.061}, "hole": {"density_of_states": 0.58, "harmonic_mean": 0.13}}}, "notes_on_the_results": {"notes_with_values_in_HSE06_unless_they_name_another_method": ["Sn_Ga–v_As(+1) is never the lowest charge (a negative U), by at least 0.13 eV: +2 and 0 are equal at 0.59 eV from the valence band's edge.", "In HSE06, DD-r²SCAN, HISS and r²SCAN the carrier changes its orbital on the defect between the minima. The curves keep to one orbital, so barriers beyond that change are less sure.", "In this host bonds that should be equal can come out slightly unequal. "]}, "run_times": ["HSE06 relaxation and search for lower electronic states in our DFT code, 3 runs (215 atoms): 26 to 38 s each on one H100.", "HSE06 in our DFT code: both charges' relaxations, the points of both curves, and the searches for lower electronic states (215 atoms): 251 s on one H100.", "HSE06 relaxation of the perfect supercell, and band edges in the primitive cell, in our DFT code (216 atoms): 13 s on one H200.", "HSE06 electron–phonon couplings with the band edges in our DFT code (215 atoms): 188 s on one H100.", "DD-r²SCAN in our DFT code: both charges' relaxations, the points of both curves, and the searches for lower electronic states (215 atoms): 326 s on one H100.", "DD-r²SCAN relaxation of the perfect supercell, and band edges in the primitive cell, in our DFT code (216 atoms): 17 s on one H100.", "HISS in our DFT code: both charges' relaxations, the points of both curves, and the searches for lower electronic states (215 atoms): 288 s on one H100.", "HISS relaxation of the perfect supercell, and band edges in the primitive cell, in our DFT code (216 atoms): 24 s on one H100.", "r²SCAN in our DFT code: both charges' relaxations, the points of both curves, and the searches for lower electronic states (215 atoms): 1,854 s on 32 vCPUs (AMD EPYC 9755).", "r²SCAN relaxation of the perfect supercell, and band edges in the primitive cell, in our DFT code (216 atoms): 34 s on 32 vCPUs (AMD EPYC)."]}